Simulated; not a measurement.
{"formula": "HgCdTe2", "space_group": "Pbcn", "property": "effective masses", "method": {"name": "r²SCAN+rVV10 without spin–orbit coupling or phonons, as the bare bands' conductivity masses, averaged over each edge's carriers at 300 K", "program": "The DFT code and BoltzTraP2 26.3.1", "known_error": "In our tests against HSE06 with spin–orbit coupling, r²SCAN's mean masses were 8% off for the electrons of 12 semiconductors and 13% off for the holes of nine, which were mostly too light."}, "notes": ["The layers lie in the ac plane.", "A carrier's mass is the harmonic mean over directions.", "The distance to the next band is the least at one k-point, among the states within 0.1 eV of the edge.", "Spin–orbit coupling on its heavy atoms can change the masses markedly.", "The remaining notes are on the crystal's structure and ground state.", "Without spin–orbit coupling, a narrow gap in r²SCAN+rVV10 of a compound of Sb, Te, Hg or Tl can be too wide as well as too narrow.", "With spin–orbit coupling a gap in r²SCAN+rVV10 is usually too narrow, so it needn't be nearer the real one than the gap without."], "caution": "The crystal's structure or ground state is in some doubt; see the notes after the results.", "structure": {"cell": {"a": 6.35, "b": 12.985, "c": 6.426}, "sites": [["Hg", "4c", 0, 0.0954, 0.25], ["Cd", "4c", 0, 0.7462, 0.25], ["Te", "8d", 0.2117, 0.3828, 0.0476]], "relaxed_in": "r²SCAN+rVV10", "starting_structure": "a calculated one from the Alexandria database"}, "values": {"electron_mass_mₑ": 0.29, "electron_masses_by_direction_mₑ": {"along c": 0.19, "along a": 0.2, "along b": 3.4}, "electron_mass_within_layers_mₑ": 0.2, "electron_density_of_states_mass_mₑ": 0.45, "effective_density_of_conduction_states_at_300_K_per_cm3": 7.5e+18, "conduction_bottom_at": "Γ", "distance_to_the_next_conduction_band_eV": 0.0, "hole_mass_mₑ": 0.9, "hole_masses_by_direction_mₑ": {"along b": 0.77, "along a": 0.82, "along c": 1.2}, "hole_mass_within_layers_mₑ": 0.99, "hole_density_of_states_mass_mₑ": 2.8, "effective_density_of_valence_states_at_300_K_per_cm3": 1.2e+20, "valence_top_at": "Γ", "distance_to_the_next_valence_band_eV": 0.0}, "ground_state": {"method": "r²SCAN+rVV10", "program": "dft", "energy_above_hull_meV_per_atom": 29, "magnetic_order": "none"}, "notes_on_the_results": {"notes": ["The remaining notes are on the crystal's structure and ground state.", "The crystal's relaxation began in space group P2_1/c with 16 atoms in the primitive cell, and ended within 0.03 Å of the higher symmetry of space group Pbcn.", "Another structure of this formula, one from the Materials Project in space group R3m, lies 25 meV per atom below the crystal.", "The ground state's band edges weren't searched for again with spin–orbit coupling, so its gap with that may be too wide."]}, "run_times": {"this_property": ["r²SCAN+rVV10 single point with band energies, 6 runs (16 atoms, 18 k-points): from 12 s (bands at 33 k-points) to 54 s (bands at 320 k-points) on 16 vCPUs (AMD EPYC), summing to 4.1 min.", "BoltzTraP2, band interpolation and Boltzmann transport (16 atoms, 6 bands, 755 irreducible k-points): 17 s on 4 vCPUs (AMD EPYC).", "Together these used 66 vCPU-minutes."]}}